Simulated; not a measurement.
{"formula": "InSb(P2O7)2", "space_group": "Pna2_1", "property": "pair of antisites", "of": {"defect": "In and Sb on each other's sites", "charge": 0}, "method": {"name": "r²SCAN supercell, relaxed in a fixed cell", "program": "dft", "known_error": "It wasn't checked against measurement; in our tests larger cells changed it by up to 0.52 eV, and may change it by more where the two atoms aren't neighbours or leave their sites."}, "notes": ["Two nearby atoms of unlike elements, from among In and Sb, were exchanged in a supercell of 160 atoms that repeats every 11.3 Å, and all atoms were relaxed in the fixed cell.", "Only the neutral defect was calculated, though in a crystal with a gap a charged one may cost less.", "The values leave out spin–orbit coupling.", "The remaining notes are on the crystal's structure and ground state.", "The gap in r²SCAN is typically 20 to 30% too narrow, by our tests."], "values": {"energy_to_exchange_two_nearby_atoms_eV": 1.26}, "structure": {"cell": {"a": 7.955, "b": 16.154, "c": 7.999}, "sites": [["In", "4a", 0.0167, 0.1261, -0.0008], ["Sb", "4a", 0.0191, 0.3773, 0.5012], ["P", "4a", 0.0885, 0.5672, 0.6245], ["P", "4a", 0.0962, 0.8136, 0.897], ["P", "4a", 0.1064, 0.3294, 0.8858], ["P", "4a", 0.1252, 0.0753, 0.5965], ["O", "4a", 0.0053, 0.3216, 0.7183], ["O", "4a", 0.0206, 0.4101, 0.9675], ["O", "4a", 0.0194, 0.0042, 0.5418], ["O", "4a", 0.0346, 0.4244, 0.2741], ["O", "4a", 0.0547, 0.1586, 0.5108], ["O", "4a", 0.068, 0.2559, 0.9926], ["O", "4a", 0.0742, 0.7194, 0.8857], ["O", "4a", 0.1006, 0.855, 0.7317], ["O", "4a", 0.1279, 0.4746, 0.5991], ["O", "4a", 0.1428, 0.094, 0.7788], ["O", "4a", 0.1972, 0.567, 0.0174], ["O", "4a", 0.2126, 0.8519, 0.3611], ["O", "4a", 0.2433, 0.3297, 0.496], ["O", "4a", 0.2461, 0.6163, 0.637]], "relaxed_in": "r²SCAN", "starting_structure": "a calculated one from the Materials Project"}, "ground_state": {"method": "r²SCAN", "program": "dft", "energy_above_hull_meV_per_atom": 0, "magnetic_order": "none"}, "notes_on_the_results": {"notes": ["The cheapest pair is In–Sb (5.62 Å), whose exchange takes 1.26 eV.", "The mean distance to the atoms that were nearest to each site goes from 2.14 to 1.97 Å with Sb on In's site (6 O) and from 1.96 to 2.12 Å with In on Sb's site (6 O). The only distance that shortens by 0.4 Å or more, to under 3.6 Å, is O–O, from 4.01 to 3.43 Å.", "The crystal's gap in r²SCAN is 4.15 eV, and the swap leaves 2.0 electrons in it, about 0.4 eV above the valence band, and 2.0 empty states in it, about 3.7 eV above the valence band. Further filled levels lie up to about 0.2 eV above the valence band.", "A learned potential (PET-OMat) finds the crystal itself ready to distort, which may be its own error, so DFT started from the undistorted crystal. Other minima weren't looked for, and one may be lower. Also relaxed: another In–Sb (5.62 Å), at the same energy; In–Sb (5.64 Å), 0.18 eV higher; In–Sb (5.69 Å), 0.51 eV higher; In–Sb (5.86 Å), 0.54 eV higher; In–Sb (5.46 Å), 0.62 eV higher; In–Sb (5.71 Å), 0.64 eV higher."]}, "run_times": {"this_property": ["Choice of a supercell: 2 s on 16 vCPUs (AMD EPYC).", "The learned potential PET-OMat, relaxations of a supercell with an antisite pair (160 atoms, 7 defect positions): 5.9 min on 16 vCPUs (AMD EPYC).", "r²SCAN relaxation in a fixed cell, 7 runs (160 atoms, 4 k-points): from 83 s (10 steps) to 2.1 min (9 steps) on 16 vCPUs (AMD EPYC), summing to 13 min.", "r²SCAN single point, 14 runs: from 25 s (80 atoms, 16 k-points) to 77 s (160 atoms, 4 k-points, spin-polarised) on 16 vCPUs (AMD EPYC), summing to 15 min.", "Together these used 9.0 vCPU-hours.", "Its runs, timed or not, include those on the perfect crystal."]}}